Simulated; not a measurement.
{"formula": "NaSi17", "space_group": "Fd-3m", "property": "electric field gradients and quadrupole couplings", "method": {"name": "r²SCAN", "program": "dft", "known_error": "In our tests on 74 crystals, 83 quadrupole couplings of various elements lay typically 10% from the measured ones, and within 25% four times in five, though small ones can be far off."}, "notes": ["The gradients are for atoms at rest. Vzz is the tensor's principal value of largest size. A site's number counts its element's sites in the structure's order."], "structure": {"origin_choice": 2, "cell": {"a": 14.663}, "sites": [["Na", "8a", 0.125, 0.125, 0.125], ["Si", "8b", 0.375, 0.375, 0.375], ["Si", "32e", 0.2828, 0.2828, 0.2828], ["Si", "96g", 0.0672, 0.0672, 0.8708]], "relaxed_in": "r²SCAN", "starting_structure": "a calculated one from the Open Quantum Materials Database"}, "values": {"sites": {"Na": {"Vzz_1e21_V_per_m2": 0.0}, "Si1": {"Vzz_1e21_V_per_m2": 0.0}, "Si2": {"Vzz_1e21_V_per_m2": -0.47, "asymmetry": 0.0, "Vzz_axis": "along ⟨111⟩ (towards a neighbouring Si)"}, "Si3": {"Vzz_1e21_V_per_m2": 0.71, "asymmetry": 0.76, "Vzz_axis": "at 65° to its shortest bond (to Si)"}}}, "ground_state": {"method": "r²SCAN", "program": "dft", "energy_above_hull_meV_per_atom": 63, "magnetic_order": "none"}, "notes_on_the_results": {"notes": ["By Löwdin's projections, Si2's p orbital along the axis of Vzz holds 0.96 electrons, and the two across it 0.92 each on average; Si3's p orbital along the axis of Vzz holds 0.94 electrons, and the two across it 0.94 each on average. These counts move charge from anions to cations, so they compare only between sites with like neighbours, and to about 0.03 electron. In our tests an imbalance of under 0.2 electron followed the gradient poorly.", "The remaining notes are on the crystal's structure and ground state.", "The ground state's Fermi level lies about 0.3 eV above a gap of about 1.2 eV, with 2 electrons between them for every 36 atoms."]}, "run_times": {"this_property": ["r²SCAN single point with electric field gradients (36 atoms, 5×5×5 k-mesh): 10 s on 16 vCPUs (Intel Xeon).", "r²SCAN single point with electric field gradients (36 atoms, 4×4×4 k-mesh): 22 s on 4 vCPUs (Intel Xeon).", "r²SCAN single point (36 atoms, 5×5×5 k-mesh): 13 s on 16 vCPUs (Intel Xeon).", "Together these used 7.6 vCPU-minutes."]}}